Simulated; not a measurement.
{"formula": "Sr2AlHO3", "space_group": "I4mm", "property": "electric field gradients and quadrupole couplings", "method": {"name": "r²SCAN", "program": "dft", "known_error": "In our tests on 74 crystals, 83 quadrupole couplings of various elements lay typically 10% from the measured ones, and within 25% four times in five, though small ones can be far off."}, "notes": ["The gradients are for atoms at rest. Vzz is the tensor's principal value of largest size. A coupling is the size of eQVzz/h, for the isotope's tabulated quadrupole moment Q (Stone, IAEA, INDC(NDS)-0833, 2021). A site's number counts its element's sites in the structure's order.", "Our tests had no ²H. Where water or a CH₃, NH₃ or NH₄ group turns, a measured coupling is an average, and can be far smaller.", "The remaining notes are on the crystal's structure and ground state.", "The gap in r²SCAN is typically 20 to 30% too narrow, by our tests."], "caution": "Some of these results are doubtful; see the notes after them.", "values": {"sites": {"Sr1": {"Vzz_1e21_V_per_m2": 1.06, "asymmetry": 0.0, "isotope": "87Sr", "quadrupole_coupling_size_MHz": 7.82, "highest_NQR_line_MHz": 1.3}, "Sr2": {"Vzz_1e21_V_per_m2": -8.77, "asymmetry": 0.0, "isotope": "87Sr", "quadrupole_coupling_size_MHz": 64.7, "highest_NQR_line_MHz": 10.8}, "Al": {"Vzz_1e21_V_per_m2": 1.46, "asymmetry": 0.0, "Vzz_axis": "along c (towards a neighbouring O)", "isotope": "27Al", "quadrupole_coupling_size_MHz": 5.18, "highest_NQR_line_MHz": 1.55}, "O1": {"Vzz_1e21_V_per_m2": 1.77, "asymmetry": 0.0, "isotope": "17O", "quadrupole_coupling_size_MHz": 1.1, "highest_NQR_line_MHz": 0.33}, "O2": {"Vzz_1e21_V_per_m2": 4.81, "asymmetry": 0.96, "isotope": "17O", "quadrupole_coupling_size_MHz": 2.98, "highest_NQR_line_MHz": 0.793}, "H": {"Vzz_1e21_V_per_m2": 0.066, "asymmetry": 0.0, "isotope": "2H", "quadrupole_coupling_size_MHz": 0.0046, "highest_NQR_line_MHz": 0.0034}}}, "structure": {"cell": {"a": 3.754, "c": 12.841}, "sites": [["Sr", "2a", 0, 0, 0], ["Sr", "2a", 0, 0, 0.2744], ["Al", "2a", 0, 0, 0.621], ["O", "2a", 0, 0, 0.4766], ["O", "4b", 0, 0.5, 0.1426], ["H", "2a", 0, 0, 0.8062]], "relaxed_in": "r²SCAN", "starting_structure": "a calculated one, made by putting other elements into a structure from the Materials Project or the Crystallography Open Database and relaxing it with the learned potential PET-OMat"}, "ground_state": {"method": "r²SCAN", "program": "dft", "energy_above_hull_meV_per_atom": 20, "magnetic_order": "none"}, "notes_on_the_results": {"notes": ["By Löwdin's projections, Al's p orbital along the axis of Vzz holds 0.44 electrons, and the two across it 0.45 each on average. These counts move charge from anions to cations, so they compare only between sites with like neighbours, and to about 0.03 electron. In our tests an imbalance of under 0.2 electron followed the gradient poorly.", "Where the asymmetry is near 1, Vzz's sign and axis say little."]}, "run_times": {"this_property": ["r²SCAN single point with electric field gradients (7 atoms, 400 k-points): 9 s on 4 vCPUs (Intel Xeon).", "r²SCAN single point (7 atoms, 400 k-points): 10 s on 4 vCPUs (Intel Xeon).", "Together these used 76 vCPU-seconds."]}}